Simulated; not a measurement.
{"subject": "A step of wet etching: the Ge–O bond of GeCl(OH)₂–OGeH₃, attacked in water by H₃O⁺ (hydrolysis), with 3 further water molecules", "context": "The cluster is a free molecule that stands for one site of GeO₂, with no lattice to hold it. The etchant is met in acid baths. Clusters and etchants are crossed systematically, so this needn't be a workable etch, and one step's rate isn't a film's etch rate.", "cluster_smiles": "[OH][Ge:1]([OH])([Cl])[O:2][GeH3]", "etchant_smiles": "[OH3+:3]", "numbered_atoms": "1 is the centre, 2 leaves it, and 3 or an atom like it attacks. Protons on N, O, S and halogens are free to move, so the names are of the starting forms.", "total_charge": 1, "method": {"search": "A learned potential (OrbMol-v2), with a correction for the solvent that we fitted to DFT, searched at random for the complexes, intermediates and saddles, with protons passing directly or by way of the other molecules. It kept only paths on which the named etchant breaks the named bond, though a water may bind the centre too, and which leave the cluster's other bonds whole. So an attack by another of the molecules, on another bond or on a capping group may be faster. Most of that search ran on a quicker network that we taught to copy the potential, which then refined the lowest. All structures are closed shells, so no path by way of radicals, or of the solid's own electrons and holes, was searched.", "structures_and_vibrations": "B3LYP-D4 in PySCF, in a C-PCM continuum of water with SMD's radii (but at least 2 Å for metals), then converged the lowest candidates, followed each saddle downhill to both its ends by relaxations in short steps, and gave the vibrations, by differences of its forces. Its basis is def2-SVP on H to F, and def2-TZVP on heavier atoms without the main groups' f functions, with diffuse functions on N, chalcogens and halogens. Every structure, vibration and energy here is from DFT or beyond. ", "energies": "Final energies are single points by PySCF, in the def2-TZVPD basis with density fitting, in SMD's continuum of water at 25 °C, with SMD18's radii for Br and I and at least 2 Å for each metal. Elements past Kr have def2's scalar-relativistic core potentials, and there is no other relativity, no spin–orbit coupling and no counterpoise correction. The second continuum is C-PCM, with 1.2 times the van der Waals radii (1.32 Å for H, and at least 2.4 Å for metals) and no surface tensions. The values in a vacuum are on the same structures. There most ions with two or more negative charges don't bind their last electrons, which only the basis holds in. CCSD(T) is a composite estimate of its basis limit in a vacuum, with ωB97M-V's solvation energy added: Hartree–Fock in quadruple zeta, MP2's correlation extrapolated from triple and quadruple zeta (both by PySCF), and Psi4's DLPNO-CCSD(T) less its local MP2 in triple zeta, with its normal cut-offs, but for a tight one on pairs and looser ones on triples. The bases are jun-cc-pV(n+d)Z for H, B to F and Al to Cl, cc-pwCVnZ for the d block, and aug-cc-pwCVnZ less its highest diffuse shell for the heavier p block, with core potentials from Cu on. The d block's outer cores and the heavier p block's d shells are correlated, and other cores are frozen. On 14 small reactions of ours, the local approximation was 0.014 eV (0.6% of their mean size) from canonical CCSD(T) on average, and at most 0.04 eV (3%), and bound every complex a little too weakly.", "charges_and_bond_orders": "Charges, Wiberg's bond orders (both in intrinsic atomic orbitals) and frontier levels are ωB97M-V's in SMD. Atoms are numbered by their lines in that point's own structure, and angles are in degrees.", "free_energies": "A free energy adds to each method's energy the zero-point and thermal terms of a rigid rotor and harmonic oscillator, with Grimme's free-rotor entropy for soft modes, at 1 mol/L. Each state is the lowest arrangement that was found for it, with no symmetry number or entropy of conformers, so values are for one bond. Changes of conformer and of hydrogen bonds, the moves of protons away from an intermediate's centre or within the reactants' and products' complexes, and a metal's uptake of water are all taken to be fast.", "barriers_and_rates": "The barrier is the largest rise in free energy along the path, from the separate reactants, their complex, or any intermediate that is reached before that rise's top. B3LYP-D4, with estimated thermal terms, judges which minima off the path are so reached. But where such a minimum seemed deep enough to raise the barrier, and its way in lay within about 30 kJ/mol of that top, ωB97M-V at 25 °C settles it for all methods. Every method's barrier is along the path that is lowest by ωB97M-V, which needn't be its own lowest. Rates are Eyring's, with no tunnelling or recrossing. The continuum is that of pure water at 25 °C at every temperature, which is a rough stand-in for a hot or concentrated bath, and its own entropy is counted in the energy. Bringing molecules together costs a gas's entropy here, so a barrier from the separate reactants probably grows too fast with temperature, by roughly 15 kJ/mol in 100 K, and these rates give no reliable activation energy."}, "known_errors": "These calculations missed their check against measurements, in every method. On 31 measured rates of molecules in water, ωB97M-V's barriers are 13 kJ/mol (17%) off on average, which is over a hundredfold in rate. It orders 49 of 53 clearly different pairs of molecules' rates rightly, but its differences are about as far off as the measured ones are large. Against 19 etch rates of Si, Ge and their compounds, each taken as one site's barrier, it's 27 kJ/mol (30%) off, and orders only 16 of 21 clear pairs rightly, so it doesn't predict selectivities. Its 22 activation energies are 30 kJ/mol (51%) too low on average. No molecule tested an oxidation, fluoride's attack on Si, or any bond of Si or Ge but Si–O, and nothing tested HfO₂, ZrO₂, a low-k film or any III–V compound but AlN. Water's own path also runs in such a bath, so a barrier above water's doesn't mean that this etchant slows the step. In our own tests, three new searches in place of the one, with an earlier and less thorough way of following them up, moved 102 barriers by 4 kJ/mol (6%) on average, 13 of them by over 10, and by at most 26. Converging and vibrating the structures again in a triple-zeta basis on every atom moved 21 smaller cases' barriers by 1.2 kJ/mol (1.4%) on average, and by at most 4. The forces leave out the grid's response. Adding it, on a finer grid, moved 34 structures' free energies by 0.3 kJ/mol on average (0.4% of a typical barrier), and by at most 3.", "separate_reactants": {"about": "The zero of every level is the cluster alone at 1 mol/L, and the etchant together with its waters at 1 mol/L, each in the continuum.", "cluster": {"centre": "Ge2", "centre's_charge": 1.62, "centre's_neighbours": [{"atoms": "Ge2–O5", "group": "O(Ge), which leaves", "length_ang": 1.748, "bond_order": 0.82, "charge": -0.94, "hydrogen_bonds_accepted": 0}, {"atoms": "Ge2–O1", "group": "OH", "length_ang": 1.77, "bond_order": 0.79, "charge": -0.86, "hydrogen_bonds_accepted": 0, "angle_from_the_leaving_atom": 114}, {"atoms": "Ge2–O3", "group": "OH", "length_ang": 1.767, "bond_order": 0.79, "charge": -0.86, "hydrogen_bonds_accepted": 0, "angle_from_the_leaving_atom": 112}, {"atoms": "Ge2–Cl4", "group": "Cl", "length_ang": 2.179, "bond_order": 0.82, "charge": -0.36, "hydrogen_bonds_accepted": 0, "angle_from_the_leaving_atom": 109}], "highest_filled_eV": -10.974, "lowest_empty_eV": 0.401}, "etchant_with_its_waters": {"molecules": "H₃O⁺ + 3 H₂O", "highest_filled_eV": -12.24, "imaginary_modes_counted_as_real_per_cm": ["30i"]}}, "mechanism": "associative: the centre takes a new group, and the bond breaks afterwards", "lowest_path_found": [{"point": "the reactants' complex", "molecules": "Ge₂H₅O₃Cl + H₃O⁺ + 3 H₂O", "free_energy_at_25_C_kJ_per_mol": {"ωB97M-V": 29.1, "PBE0-D3(BJ)": 22.2, "r²SCAN-D4": 23.6, "LC-ωPBE-D3(BJ)": 29.3, "ωB97M-V in C-PCM": 38.3}, "energy_without_thermal_terms_by_ωB97M-V_kJ_per_mol": -45.4, "centre": "Ge2", "centre's_charge": 1.62, "centre's_neighbours": [{"atoms": "Ge2–O5", "group": "O(Ge), which leaves", "length_ang": 1.755, "bond_order": 0.79, "charge": -0.91, "hydrogen_bonds_accepted": 1}, {"atoms": "Ge2–O1", "group": "OH", "length_ang": 1.757, "bond_order": 0.83, "charge": -0.86, "hydrogen_bonds_accepted": 0, "angle_from_the_leaving_atom": 111}, {"atoms": "Ge2–O3", "group": "OH", "length_ang": 1.783, "bond_order": 0.74, "charge": -0.83, "hydrogen_bonds_accepted": 1, "angle_from_the_leaving_atom": 106}, {"atoms": "Ge2–Cl4", "group": "Cl", "length_ang": 2.164, "bond_order": 0.86, "charge": -0.34, "hydrogen_bonds_accepted": 0, "angle_from_the_leaving_atom": 110}]}, {"point": "saddle 1", "what": "Between the two ends of its descents, Ge2–O9 forms and H16 moves from O8 to O5.", "unstable_mode_per_cm": "485i", "that_mode_mostly_changes": ["O5–H16", "O8–H16"], "free_energy_at_25_C_kJ_per_mol": {"ωB97M-V": 46.5, "PBE0-D3(BJ)": 47.1, "r²SCAN-D4": 40.5, "LC-ωPBE-D3(BJ)": 51.2, "ωB97M-V in C-PCM": 44.3}, "energy_without_thermal_terms_by_ωB97M-V_kJ_per_mol": -17.7, "centre": "Ge2", "centre's_charge": 1.58, "centre's_neighbours": [{"atoms": "Ge2–O5", "group": "O(Ge), which leaves", "length_ang": 1.841, "bond_order": 0.61, "charge": -0.84, "hydrogen_bonds_accepted": 1}, {"atoms": "Ge2–O1", "group": "OH", "length_ang": 1.776, "bond_order": 0.77, "charge": -0.83, "hydrogen_bonds_accepted": 1, "angle_from_the_leaving_atom": 96}, {"atoms": "Ge2–O3", "group": "OH", "length_ang": 1.774, "bond_order": 0.78, "charge": -0.84, "hydrogen_bonds_accepted": 0, "angle_from_the_leaving_atom": 94}, {"atoms": "Ge2–Cl4", "group": "Cl", "length_ang": 2.183, "bond_order": 0.82, "charge": -0.35, "hydrogen_bonds_accepted": 0, "angle_from_the_leaving_atom": 98}, {"atoms": "Ge2–O9", "group": "OH₂", "length_ang": 2.282, "bond_order": 0.26, "charge": -0.71, "hydrogen_bonds_accepted": 0, "angle_from_the_leaving_atom": 175}], "other_changing_bonds": [{"atoms": "O5–H16", "length_ang": 1.234, "bond_order": 0.39}, {"atoms": "O8–H16", "length_ang": 1.181, "bond_order": 0.44}]}, {"point": "intermediate 1", "what": "an adduct", "molecules": "Ge₂H₈O₄Cl⁺ + 3 H₂O", "free_energy_at_25_C_kJ_per_mol": {"ωB97M-V": 34.3, "PBE0-D3(BJ)": 37.8, "r²SCAN-D4": 31.8, "LC-ωPBE-D3(BJ)": 39.0, "ωB97M-V in C-PCM": 44.0}, "energy_without_thermal_terms_by_ωB97M-V_kJ_per_mol": -31.6, "centre": "Ge2", "centre's_charge": 1.62, "centre's_neighbours": [{"atoms": "Ge2–O5", "group": "OH(Ge), which leaves", "length_ang": 1.851, "bond_order": 0.58, "charge": -0.78, "hydrogen_bonds_accepted": 0}, {"atoms": "Ge2–O1", "group": "OH", "length_ang": 1.783, "bond_order": 0.78, "charge": -0.85, "hydrogen_bonds_accepted": 0, "angle_from_the_leaving_atom": 115}, {"atoms": "Ge2–O3", "group": "OH", "length_ang": 1.782, "bond_order": 0.78, "charge": -0.85, "hydrogen_bonds_accepted": 0, "angle_from_the_leaving_atom": 116}, {"atoms": "Ge2–Cl4", "group": "Cl", "length_ang": 2.309, "bond_order": 0.65, "charge": -0.46, "hydrogen_bonds_accepted": 0, "angle_from_the_leaving_atom": 91}, {"atoms": "Ge2–O9", "group": "OH₂", "length_ang": 1.97, "bond_order": 0.44, "charge": -0.69, "hydrogen_bonds_accepted": 0, "angle_from_the_leaving_atom": 89}]}, {"point": "saddle 2", "what": "Between the two ends of its descents, H22 moves from O9 to O8.", "unstable_mode_per_cm": "463i", "that_mode_mostly_changes": ["O9–H22", "O8–H22"], "free_energy_at_25_C_kJ_per_mol": {"ωB97M-V": 35.9, "PBE0-D3(BJ)": 38.7, "r²SCAN-D4": 30.4, "LC-ωPBE-D3(BJ)": 40.1, "ωB97M-V in C-PCM": 40.9}, "energy_without_thermal_terms_by_ωB97M-V_kJ_per_mol": -26.2, "centre": "Ge2", "centre's_charge": 1.62, "centre's_neighbours": [{"atoms": "Ge2–O5", "group": "OH(Ge), which leaves", "length_ang": 1.961, "bond_order": 0.44, "charge": -0.77, "hydrogen_bonds_accepted": 0}, {"atoms": "Ge2–O1", "group": "OH", "length_ang": 1.787, "bond_order": 0.76, "charge": -0.85, "hydrogen_bonds_accepted": 0, "angle_from_the_leaving_atom": 85}, {"atoms": "Ge2–O3", "group": "OH", "length_ang": 1.788, "bond_order": 0.76, "charge": -0.86, "hydrogen_bonds_accepted": 0, "angle_from_the_leaving_atom": 86}, {"atoms": "Ge2–Cl4", "group": "Cl", "length_ang": 2.32, "bond_order": 0.65, "charge": -0.48, "hydrogen_bonds_accepted": 0, "angle_from_the_leaving_atom": 179}, {"atoms": "Ge2–O9", "group": "OH", "length_ang": 1.827, "bond_order": 0.63, "charge": -0.75, "hydrogen_bonds_accepted": 1, "angle_from_the_leaving_atom": 88}], "other_changing_bonds": [{"atoms": "O8–H22", "length_ang": 1.187, "bond_order": 0.43}, {"atoms": "O9–H22", "length_ang": 1.228, "bond_order": 0.4}], "other_imaginary_modes_counted_as_real_per_cm": ["58i"]}, {"point": "intermediate 2", "what": "an adduct", "molecules": "Ge₂H₇O₄Cl + H₃O⁺ + 2 H₂O", "free_energy_at_25_C_kJ_per_mol": {"ωB97M-V": 35.8, "PBE0-D3(BJ)": 38.2, "r²SCAN-D4": 31.5, "LC-ωPBE-D3(BJ)": 42.2, "ωB97M-V in C-PCM": 44.4}, "energy_without_thermal_terms_by_ωB97M-V_kJ_per_mol": -42.0, "centre": "Ge2", "centre's_charge": 1.61, "centre's_neighbours": [{"atoms": "Ge2–O5", "group": "OH(Ge), which leaves", "length_ang": 1.963, "bond_order": 0.44, "charge": -0.77, "hydrogen_bonds_accepted": 0}, {"atoms": "Ge2–O1", "group": "OH", "length_ang": 1.81, "bond_order": 0.69, "charge": -0.81, "hydrogen_bonds_accepted": 1, "angle_from_the_leaving_atom": 87}, {"atoms": "Ge2–O3", "group": "OH", "length_ang": 1.786, "bond_order": 0.77, "charge": -0.86, "hydrogen_bonds_accepted": 0, "angle_from_the_leaving_atom": 87}, {"atoms": "Ge2–Cl4", "group": "Cl", "length_ang": 2.335, "bond_order": 0.63, "charge": -0.49, "hydrogen_bonds_accepted": 0, "angle_from_the_leaving_atom": 179}, {"atoms": "Ge2–O8", "group": "OH", "length_ang": 1.803, "bond_order": 0.71, "charge": -0.82, "hydrogen_bonds_accepted": 1, "angle_from_the_leaving_atom": 86}]}, {"point": "saddle 3", "what": "Between the two ends of its descents, Ge2–O5 breaks.", "unstable_mode_per_cm": "78i", "that_mode_mostly_changes": ["Ge2–O5"], "free_energy_at_25_C_kJ_per_mol": {"ωB97M-V": 52.4, "PBE0-D3(BJ)": 51.7, "r²SCAN-D4": 47.7, "LC-ωPBE-D3(BJ)": 58.0, "ωB97M-V in C-PCM": 59.8}, "energy_without_thermal_terms_by_ωB97M-V_kJ_per_mol": -20.9, "centre": "Ge2", "centre's_charge": 1.59, "centre's_neighbours": [{"atoms": "Ge2–O5", "group": "OH(Ge), which leaves", "length_ang": 2.425, "bond_order": 0.19, "charge": -0.81, "hydrogen_bonds_accepted": 0}, {"atoms": "Ge2–O1", "group": "OH", "length_ang": 1.782, "bond_order": 0.76, "charge": -0.81, "hydrogen_bonds_accepted": 1, "angle_from_the_leaving_atom": 80}, {"atoms": "Ge2–O3", "group": "OH", "length_ang": 1.777, "bond_order": 0.77, "charge": -0.81, "hydrogen_bonds_accepted": 1, "angle_from_the_leaving_atom": 81}, {"atoms": "Ge2–Cl4", "group": "Cl", "length_ang": 2.17, "bond_order": 0.85, "charge": -0.33, "hydrogen_bonds_accepted": 0, "angle_from_the_leaving_atom": 83}, {"atoms": "Ge2–O8", "group": "OH", "length_ang": 1.813, "bond_order": 0.68, "charge": -0.82, "hydrogen_bonds_accepted": 1, "angle_from_the_leaving_atom": 173}], "other_imaginary_modes_counted_as_real_per_cm": ["23i"]}, {"point": "the products' complex", "molecules": "GeH₃O₃Cl + GeH₅O⁺ + 3 H₂O", "free_energy_at_25_C_kJ_per_mol": {"ωB97M-V": 32.7, "PBE0-D3(BJ)": 27.7, "r²SCAN-D4": 29.2, "LC-ωPBE-D3(BJ)": 34.5, "ωB97M-V in C-PCM": 42.9}, "energy_without_thermal_terms_by_ωB97M-V_kJ_per_mol": -35.7, "centre": "Ge2", "centre's_charge": 1.62, "centre's_neighbours": [{"atoms": "Ge2–O5", "group": "OH₂(Ge), which leaves", "length_ang": 3.669, "bond_order": 0, "charge": -0.68, "hydrogen_bonds_accepted": 0}, {"atoms": "Ge2–O1", "group": "OH", "length_ang": 1.763, "bond_order": 0.81, "charge": -0.85, "hydrogen_bonds_accepted": 0}, {"atoms": "Ge2–O3", "group": "OH", "length_ang": 1.757, "bond_order": 0.82, "charge": -0.87, "hydrogen_bonds_accepted": 0}, {"atoms": "Ge2–Cl4", "group": "Cl", "length_ang": 2.171, "bond_order": 0.85, "charge": -0.34, "hydrogen_bonds_accepted": 0}, {"atoms": "Ge2–O9", "group": "OH", "length_ang": 1.783, "bond_order": 0.74, "charge": -0.83, "hydrogen_bonds_accepted": 1}], "imaginary_modes_counted_as_real_per_cm": ["34i"]}], "barrier": {"at_25_C_kJ_per_mol": {"ωB97M-V": 52.4, "PBE0-D3(BJ)": 51.7, "r²SCAN-D4": 47.7, "LC-ωPBE-D3(BJ)": 58.0, "ωB97M-V in C-PCM": 59.8}, "range_over_the_methods_kJ_per_mol": 12.1, "that_range_as_percent_of_ωB97M-V's_barrier": 23, "by_ωB97M-V_it_runs": "from the separate reactants to saddle 3", "its_parts_by_ωB97M-V_kJ_per_mol": {"energy_in_a_vacuum": -76.7, "the_continuum": 55.8, "zero_point_energy": 13.4, "thermal_enthalpy": -6.1, "minus_T_times_entropy": 66.0}, "the_same_rise_by_the_structures'_B3LYP-D4_kJ_per_mol": 50.3}, "rates": [{"celsius": 25, "barrier_by_ωB97M-V_kJ_per_mol": 52.4, "log10_of_the_rate_per_second_with_1_mol_per_L_of_etchant": {"ωB97M-V": 3.6, "PBE0-D3(BJ)": 3.7, "r²SCAN-D4": 4.4, "LC-ωPBE-D3(BJ)": 2.6, "ωB97M-V in C-PCM": 2.3}, "log10_of_the_dilute_rate_constant_from_the_separate_reactants_by_ωB97M-V_L_per_mol_s": 3.6}, {"celsius": 80, "barrier_by_ωB97M-V_kJ_per_mol": 64.2, "log10_of_the_rate_per_second_with_1_mol_per_L_of_etchant": {"ωB97M-V": 3.4, "PBE0-D3(BJ)": 3.5, "r²SCAN-D4": 4.1, "LC-ωPBE-D3(BJ)": 2.5, "ωB97M-V in C-PCM": 2.3}}, {"celsius": 160, "barrier_by_ωB97M-V_kJ_per_mol": 81.3, "log10_of_the_rate_per_second_with_1_mol_per_L_of_etchant": {"ωB97M-V": 3.2, "PBE0-D3(BJ)": 3.2, "r²SCAN-D4": 3.7, "LC-ωPBE-D3(BJ)": 2.5, "ωB97M-V in C-PCM": 2.3}}], "another_path": {"mechanism": "associative: the centre takes a new group, and the bond breaks afterwards", "points": ["the reactants' complex", "saddle 1", "intermediate 1", {"point": "saddle 4", "what": "Between the two ends of its descents, Ge2–O5 breaks and H24 moves from O10 to O7.", "unstable_mode_per_cm": "89i", "that_mode_mostly_changes": ["Ge2–O5"], "free_energy_at_25_C_kJ_per_mol": {"ωB97M-V": 57.8, "PBE0-D3(BJ)": 58.4, "r²SCAN-D4": 53.1, "LC-ωPBE-D3(BJ)": 61.7, "ωB97M-V in C-PCM": 62.7}, "energy_without_thermal_terms_by_ωB97M-V_kJ_per_mol": -8.9, "centre": "Ge2", "centre's_charge": 1.59, "centre's_neighbours": [{"atoms": "Ge2–O5", "group": "OH(Ge), which leaves", "length_ang": 2.407, "bond_order": 0.2, "charge": -0.81, "hydrogen_bonds_accepted": 0}, {"atoms": "Ge2–O1", "group": "OH", "length_ang": 1.784, "bond_order": 0.75, "charge": -0.81, "hydrogen_bonds_accepted": 1, "angle_from_the_leaving_atom": 81}, {"atoms": "Ge2–O3", "group": "OH", "length_ang": 1.772, "bond_order": 0.8, "charge": -0.84, "hydrogen_bonds_accepted": 0, "angle_from_the_leaving_atom": 80}, {"atoms": "Ge2–Cl4", "group": "Cl", "length_ang": 2.179, "bond_order": 0.82, "charge": -0.34, "hydrogen_bonds_accepted": 0, "angle_from_the_leaving_atom": 83}, {"atoms": "Ge2–O10", "group": "OH", "length_ang": 1.808, "bond_order": 0.68, "charge": -0.81, "hydrogen_bonds_accepted": 1, "angle_from_the_leaving_atom": 175}], "other_changing_bonds": [{"atoms": "O7–H24", "length_ang": 1.06, "bond_order": 0.59}, {"atoms": "O10–H24", "length_ang": 1.434, "bond_order": 0.24}], "other_imaginary_modes_counted_as_real_per_cm": ["42i"]}, "the products' complex"], "barrier_at_25_C_kJ_per_mol": {"ωB97M-V": 57.8, "PBE0-D3(BJ)": 58.4, "r²SCAN-D4": 53.1, "LC-ωPBE-D3(BJ)": 61.7, "ωB97M-V in C-PCM": 62.7}}, "net_reaction": {"about": "That bond's reaction with the neutral reagent, between separate molecules in the continuum with no explicit water, each at 1 mol/L but for water, which is pure. Against eight measured equilibria, ωB97M-V's net reactions are 28 kJ/mol (109%) too favourable for the four in which HF replaces a borate's OH, and 6 (47%) off on average for the rest.", "smiles": "O + [OH][Ge]([OH])([Cl])[O][GeH3] >> [OH][GeH3] + [OH][Ge]([OH])([OH])[Cl]", "free_energy_at_25_C_kJ_per_mol": {"ωB97M-V": -1.9, "PBE0-D3(BJ)": -2.5, "r²SCAN-D4": -3.3, "LC-ωPBE-D3(BJ)": -0.6, "CCSD(T)": -0.1, "ωB97M-V in C-PCM": 0.4}, "energy_without_thermal_terms_by_ωB97M-V_kJ_per_mol": 14.9}, "other_saddles_or_held_points": {"about": "These are the structures' own B3LYP-D4 energies, with no thermal terms, above the reactants' complex. None is on the paths above.", "list": [{"between": ["the reactants' complex", "an adduct"], "is_a_saddle": true, "energy_kJ_per_mol": 20.1, "changing_bonds_ang": ["Ge–O 2.35"]}, {"between": ["intermediate 1", "an adduct"], "is_a_saddle": true, "energy_kJ_per_mol": 28.4, "changing_bonds_ang": ["O–H 1.13", "O–H 1.30"]}]}, "starts_in_the_search": 10153, "series": ["Ge–OGeH₃, with OH or Cl on the centre, in which what changes is the number of Cl groups on the centre", "GeCl(OH)₂–OGeH₃ with each etchant"], "structures_ang": {"the separate cluster": ["O -0.994 -0.337 2.290", "Ge -0.953 -0.440 0.524", "O -1.861 -1.930 0.244", "Cl -1.999 1.265 -0.340", "O 0.660 -0.528 -0.144", "Ge 1.703 0.729 -0.987", "H -0.511 0.433 2.636", "H -1.885 -2.186 -0.693", "H 1.731 1.970 -0.084", "H 1.052 1.004 -2.349", "H 3.057 0.020 -1.094"], "the reactants' complex": ["O -2.089 -1.107 -0.756", "Ge -1.835 0.486 -0.058", "O -1.321 0.468 1.649", "Cl -3.727 1.518 -0.248", "O -0.591 1.373 -0.922", "Ge 0.156 3.021 -0.543", "O -0.408 -3.049 0.229", "O 1.227 -0.281 -2.109", "O 1.732 -1.534 0.045", "O 1.395 0.140 1.938", "H -1.480 -1.797 -0.387", "H -1.909 -0.039 2.235", "H -0.878 3.780 0.296", "H 0.395 3.626 -1.929", "H 1.452 2.718 0.219", "H -0.397 -3.859 -0.308", "H -0.627 -3.339 1.130", "H 1.794 0.997 1.720", "H 0.553 0.365 -1.779", "H 1.963 0.256 -2.442", "H 1.633 -0.842 0.809", "H 0.957 -2.173 0.136", "H 0.421 0.298 1.920", "H 1.585 -1.027 -0.847"], "saddle 1": ["O 0.818 0.766 -0.246", "Ge -0.787 0.047 -0.495", "O -2.290 0.990 -0.527", "Cl -0.789 -1.935 -1.410", "O -1.025 -0.490 1.250", "Ge -2.488 -0.144 2.344", "O 2.667 -0.825 1.033", "O 0.659 -1.909 2.238", "O -0.640 0.855 -2.624", "O 1.947 1.577 -2.626", "H 1.271 1.084 -1.063", "H -2.398 1.446 -1.377", "H -2.111 -0.916 3.612", "H -3.712 -0.714 1.622", "H -2.531 1.373 2.538", "H -0.182 -1.237 1.753", "H 2.087 -0.181 0.558", "H 3.233 -0.290 1.611", "H 1.528 -1.570 1.826", "H 0.540 -2.828 1.946", "H -0.949 0.251 -3.319", "H 0.283 1.115 -2.867", "H 2.656 1.035 -3.008", "H 2.214 2.500 -2.767"], "intermediate 1": ["O 2.367 -1.430 0.271", "Ge 1.260 -0.548 -0.812", "O 1.651 0.794 -1.917", "Cl 1.297 -2.169 -2.456", "O -0.540 -0.844 -0.496", "Ge -1.434 -2.478 -0.170", "O -0.027 0.015 2.736", "O -0.030 3.079 -0.055", "O 1.231 0.825 0.600", "O -1.972 1.167 -0.260", "H 2.619 -2.287 -0.110", "H 1.738 0.481 -2.832", "H -2.063 -2.854 -1.511", "H -0.311 -3.397 0.301", "H -2.429 -2.060 0.911", "H -1.152 0.031 -0.396", "H 0.551 -0.361 3.419", "H -0.625 -0.710 2.489", "H 0.280 3.531 -0.857", "H -0.097 3.768 0.626", "H 0.813 1.697 0.349", "H 0.774 0.511 1.447", "H -2.526 1.284 -1.049", "H -1.375 1.954 -0.228"], "saddle 2": ["O 1.253 0.074 2.476", "Ge 0.931 -0.702 0.899", "O 2.179 -1.117 -0.312", "Cl 0.839 -2.842 1.789", "O 1.032 1.121 0.183", "Ge 0.343 2.681 0.969", "O 0.857 1.238 -2.481", "O -1.517 0.352 -1.680", "O -0.812 -0.743 0.353", "O -2.367 -2.849 0.622", "H 1.220 -0.569 3.202", "H 2.390 -2.064 -0.281", "H 0.114 3.578 -0.249", "H -0.935 2.234 1.676", "H 1.452 3.160 1.905", "H 0.937 2.112 -2.898", "H 1.429 0.644 -2.994", "H 1.061 1.173 -0.813", "H -1.930 -0.293 -2.279", "H -0.686 0.682 -2.129", "H -1.347 -1.582 0.507", "H -1.172 -0.195 -0.685", "H -2.037 -3.505 1.257", "H -3.237 -2.588 0.965"], "intermediate 2": ["O 1.686 -1.026 -0.500", "Ge 0.430 -0.392 -1.639", "O -0.540 -1.521 -2.627", "Cl 1.998 -0.015 -3.328", "O -0.876 -0.680 -0.203", "Ge -2.593 0.077 -0.091", "O -0.280 -1.399 2.347", "O -0.015 1.351 -1.527", "O 1.691 0.231 1.770", "O 0.561 2.339 0.974", "H 2.547 -1.118 -0.940", "H -0.170 -1.600 -3.522", "H -2.411 1.406 0.643", "H -3.002 0.205 -1.555", "H -3.370 -0.973 0.705", "H -1.012 -1.180 2.947", "H -0.023 -2.310 2.565", "H -0.567 -1.025 0.676", "H 0.403 1.869 -2.234", "H 0.336 2.089 0.043", "H 0.973 -0.322 2.203", "H 1.828 -0.251 0.885", "H 1.249 1.143 1.501", "H 1.156 3.103 0.907"], "saddle 3": ["O 1.706 0.185 0.141", "Ge 0.418 0.438 1.345", "O -1.259 -0.093 1.094", "Cl 1.091 0.428 3.409", "O 0.730 -1.959 1.530", "Ge 0.421 -3.354 0.349", "O -0.771 2.461 -1.429", "O 0.078 2.191 1.029", "O 1.132 1.074 -2.412", "O -2.636 0.746 -1.146", "H 2.091 -0.704 0.221", "H -1.369 -1.031 1.325", "H 1.638 -4.281 0.453", "H 0.309 -2.622 -0.990", "H -0.886 -4.023 0.794", "H 0.946 -2.266 2.426", "H -0.018 1.953 -1.921", "H -1.583 1.824 -1.403", "H -0.454 2.483 -0.466", "H 0.851 2.759 1.179", "H 1.873 1.593 -2.764", "H 1.450 0.705 -1.553", "H -3.497 1.120 -0.901", "H -2.261 0.373 -0.313"], "the products' complex": ["O 0.780 0.587 -3.081", "Ge -0.589 0.489 -1.974", "O -0.771 -1.225 -1.637", "Cl -2.386 1.292 -2.890", "O 1.711 0.411 0.883", "Ge 3.216 -0.074 -0.173", "O -1.832 -1.396 0.853", "O -2.363 1.293 1.141", "O -0.240 1.450 -0.513", "O 0.562 -1.459 2.135", "H 0.950 1.486 -3.408", "H -1.207 -1.372 -0.754", "H 3.488 1.218 -0.937", "H 4.239 -0.434 0.901", "H 2.736 -1.247 -1.026", "H 1.266 -0.375 1.408", "H -2.564 -1.993 1.072", "H -2.160 -0.480 1.019", "H -2.267 1.669 2.032", "H -3.188 1.668 0.791", "H 0.970 0.860 0.358", "H -1.019 1.477 0.110", "H 0.999 -2.312 1.982", "H -0.331 -1.534 1.709"], "saddle 4": ["O -0.362 -1.295 0.721", "Ge 0.629 0.119 0.274", "O 2.294 0.353 0.835", "Cl -0.517 1.938 -0.080", "O 0.212 0.656 2.583", "Ge -1.271 1.442 3.372", "O -0.853 -1.233 -2.879", "O 2.755 1.136 -2.672", "O -2.413 -1.856 -1.016", "O 0.995 -0.439 -1.407", "H -0.658 -1.226 1.644", "H 2.312 0.756 1.719", "H -1.221 0.997 4.838", "H -2.484 0.895 2.610", "H -1.070 2.947 3.179", "H -3.146 -1.227 -0.909", "H -0.574 -2.029 -3.365", "H -1.577 -1.518 -2.172", "H 3.664 0.980 -2.367", "H 2.788 0.983 -3.629", "H -1.778 -1.656 -0.284", "H 0.650 0.032 3.186", "H 1.659 0.135 -1.884", "H -0.034 -0.893 -2.296"]}, "run_times": ["search by a learned potential (OrbMol-v2) plus a model of solvation (24 atoms): 583 s on 32 vCPUs (Intel Xeon).", "convergence of saddles, with the descents to their ends, by B3LYP-D4 in C-PCM water, in PySCF, 6 runs (24 atoms): 488 to 727 s each on 8 vCPUs (AMD EPYC, Intel Xeon).", "relaxation of the lowest candidates by B3LYP-D4 in C-PCM water, in PySCF, 5 runs (24 atoms): 49 to 549 s each on 8 vCPUs (AMD EPYC).", "vibrations by B3LYP-D4 in C-PCM water, in PySCF, 9 runs (11 to 24 atoms): 120 to 1,264 s each on 16 vCPUs (AMD EPYC, Intel Xeon).", "search by a learned potential (OrbMol-v2) plus a model of solvation, 2 runs (11 to 13 atoms): 62 to 310 s each on 16 vCPUs (AMD EPYC).", "relaxation of the lowest candidates by B3LYP-D4 in C-PCM water, in PySCF, 5 runs (3 to 13 atoms): 17 to 314 s each on 4 vCPUs (AMD EPYC).", "vibrations by B3LYP-D4 in C-PCM water, in PySCF, 4 runs (3 to 13 atoms): 7 to 149 s each on 4 vCPUs (AMD EPYC, Intel Xeon).", "search by a learned potential (OrbMol-v2) plus a model of solvation, 3 runs (3 to 8 atoms): 10 to 186 s each on 4 vCPUs (AMD EPYC).", "def2-TZVPD single points in PySCF, in four functionals in SMD water, and in ωB97M-V also in C-PCM and a vacuum, 13 runs (3 to 24 atoms): 18 to 1,036 s each on 4 vCPUs (AMD EPYC, Intel Xeon)."]}